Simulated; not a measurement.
{"guest": "Mg", "face": "C54-TiSi₂(131)", "about": "Mg in place of Si, from the face inwards. That bears on whether it gathers at the face of a growing film of TiSi2, or is buried in it. The face was cut from the crystal with a = 4.81, b = 8.27, c = 8.54 Å, with Si and Ti outermost.", "method": "Plane-wave PAW DFT in VASP 6.6.1, with its usual datasets at 450 eV. rev-vdW-DF2 made the structures, from the proposals of the learned potential PET-MAD. RPBE, BEEF-vdW and r²SCAN+rVV10 are single points on those, with all lengths scaled to each one's own lattice. The face is an ideal one, in a small cell with no other defect, and energies are electronic unless they say otherwise. The slab is Ti20Si40, 9.8 Å thick with its lowest 18 atoms held, in a cell of 0.74 nm² by 23.3 Å. Its k-mesh is 3×2 shifted for structures and 4×4 shifted for energies, which are extrapolated from a Gaussian smearing of 0.2 eV, and have a dipole correction. The slab's runs have no spin, and each state was tested for a magnet from one start in rev-vdW-DF2. Against rev-vdW-DF2's, lengths are +0.7% in RPBE, -0.1% in BEEF-vdW, -0.4% in r²SCAN+rVV10. The guest is counted from solid Mg, and the atom that it replaces from solid Si, which needn't be in equilibrium with this compound.", "search": "One Si atom was replaced in each of 4 of its planes. At each site, PET-MAD relaxed 32 starts up to 1.5 Å off the site, and DFT the lowest one or two that stayed within 2.4 Å of it and left the other atoms on theirs. Any structure in which whole planes of the film had slid was set aside, even if lower, since these values are for the unfaulted film. The guest may be lower between the atoms, on top of the face, or where a neighbour has filled the site, none of which is sought here, and nor is any barrier.", "known_errors": ["Our check against measurements, mostly quoted ones, had only lone atoms in pure metals, with no halogen and only two on a lattice site. It added the interstitials' zero-point energies. For the deepest H's energy against the enthalpy of solution in the bulk, in 14 cases (H), rev-vdW-DF2 was off by a mean 0.11 eV (24% of their mean size), and by 21% in the changes between them, which met our mark. The first figure is 42% in RPBE, 52% in BEEF-vdW and 23% in r²SCAN+rVV10. For the face's state against the deepest, beside the enthalpy of segregation, in 15 cases (C, S, Si and H), rev-vdW-DF2 was off by a mean 0.29 eV (23% of their mean size), and by 56% in the changes between them, which missed our mark. The first figure is 25% in RPBE, 25% in BEEF-vdW and 30% in r²SCAN+rVV10. Those on a lattice site were off by 0.70 eV (50%) and 0.75 eV (79%), against measurements that we had marked beforehand as weak.", "In random samples, the differences between a case's states and tops moved by a mean 0.01 eV (1% of their mean size) and at most 0.10 eV, in 174 cases, with two more k-points each way in rev-vdW-DF2. Lone atoms' formation energies then moved by a mean 0.01 eV (1% of their mean size) and at most 0.14 eV, in 171 cases. The Bader charges' grid wasn't tested.", "Our DFT code, a second code with its own datasets, differed on the energies between states and tops by a mean 0.02 eV (1% of their mean size) and at most 0.14 eV, in 122 cases, and in r²SCAN+rVV10 by a mean 0.02 eV (1% of their mean size) and at most 0.15 eV, in 122 cases. It didn't repeat the formation energies.", "On lattice sites, a larger slab moved those differences in rev-vdW-DF2 by a mean 0.11 eV (13% of their mean size) and at most 0.53 eV, in 18 cases, and the formation energies by a mean 0.09 eV (5% of their mean size) and at most 0.59 eV, in 20 cases.", "Between the atoms, a larger slab moved those differences in rev-vdW-DF2 by a mean 0.08 eV (4% of their mean size) and at most 0.37 eV, in 9 cases, and the formation energies by a mean 0.05 eV (4% of their mean size) and at most 0.20 eV, in 9 cases.", "With three times the starts, on the same potential, 1 of 119 states and 1 of 15 tops were new or over 0.05 eV lower."], "sites": [{"site_under_the_outermost_atoms_Å": 0.0, "the_guest_lies": "beside or over the vacancy, rather than in it", "formation_energy_eV": {"rev-vdW-DF2": 0.61, "RPBE": 0.72, "BEEF-vdW": 0.67, "r²SCAN+rVV10": 0.71, "range": "0.11 eV, 16% of their mean size", "signs": "agree"}, "energy_over_that_at_4.6_Å_eV": {"rev-vdW-DF2": -0.91, "RPBE": -0.82, "BEEF-vdW": -0.92, "r²SCAN+rVV10": -0.88, "range": "0.10 eV, 11% of their mean size", "signs": "agree"}, "in_rev-vdW-DF2": {"move_off_the_site_Å": 0.82, "height_over_the_clean_face's_outermost_atoms_Å": 0.8, "nearest_neighbours_Å": {"Si": [2.73, 3.02, 3.13], "Ti": [2.83, 2.96, 3.07]}, "bader_charge_e": 0.89, "largest_move_of_a_film_atom_Å": 0.09, "it_and_its_neighbours_Å": "Mg 0.00 0.00 0.80; Si -2.61 -0.21 0.03; Ti 0.95 2.26 -0.61; Ti -1.19 -2.29 -0.64; Si 1.46 -2.20 -0.66; Ti 2.94 -0.18 -0.05; Si -1.78 2.21 -0.53"}}, {"site_under_the_outermost_atoms_Å": 0.5, "the_guest_lies": "in the site", "formation_energy_eV": {"rev-vdW-DF2": 0.42, "RPBE": 0.47, "BEEF-vdW": 0.48, "r²SCAN+rVV10": 0.42, "range": "0.06 eV, 13% of their mean size", "signs": "agree"}, "energy_over_that_at_4.6_Å_eV": {"rev-vdW-DF2": -1.1, "RPBE": -1.07, "BEEF-vdW": -1.11, "r²SCAN+rVV10": -1.17, "range": "0.10 eV, 9% of their mean size", "signs": "agree"}, "in_rev-vdW-DF2": {"move_off_the_site_Å": 0.48, "height_over_the_clean_face's_outermost_atoms_Å": -0.11, "nearest_neighbours_Å": {"Si": [2.59, 2.69, 2.79, 2.95, 3.12], "Ti": [2.81, 2.89, 2.97, 3.13]}, "bader_charge_e": 1.4, "largest_move_of_a_film_atom_Å": 0.32, "it_and_its_neighbours_Å": "Mg 0.00 0.00 -0.11; Si -0.59 -2.50 0.15; Si 1.48 2.25 -0.03; Si -2.74 0.21 -0.57; Ti -1.49 2.38 -0.03; Ti 0.81 -1.67 -2.31; Si 2.01 -2.15 0.02; Ti 2.93 0.11 -0.59; Si 1.43 0.73 -2.78; Ti -1.29 0.75 -2.86"}}, {"site_under_the_outermost_atoms_Å": 2.8, "the_guest_lies": "in the site", "formation_energy_eV": {"rev-vdW-DF2": 1.5, "RPBE": 1.5, "BEEF-vdW": 1.57, "r²SCAN+rVV10": 1.55, "range": "0.07 eV, 5% of their mean size", "signs": "agree"}, "energy_over_that_at_4.6_Å_eV": {"rev-vdW-DF2": -0.02, "RPBE": -0.05, "BEEF-vdW": -0.03, "r²SCAN+rVV10": -0.05, "range": "0.03 eV, of values near zero", "signs": "too near zero to tell"}, "in_rev-vdW-DF2": {"move_off_the_site_Å": 0.05, "height_over_the_clean_face's_outermost_atoms_Å": -2.81, "nearest_neighbours_Å": {"Si": [2.6, 2.6, 2.73, 2.75, 2.79, 3.0, 3.13, 3.16, 3.17], "Ti": [2.67, 2.69, 2.82, 2.85, 2.87]}, "bader_charge_e": 1.44, "largest_move_of_a_film_atom_Å": 0.19, "it_and_its_neighbours_Å": "Mg 0.00 0.00 -2.81; Si 1.41 2.13 -2.31; Si -0.77 -2.42 -2.25; Ti 0.71 -1.82 -4.64; Ti -1.46 2.19 -2.23; Si -2.73 0.04 -2.85; Si 1.36 0.60 -5.13; Si 1.31 -0.65 -0.44; Ti -1.45 -0.68 -0.48; Ti 2.85 0.01 -2.80; Ti -1.41 0.65 -5.22; Si -0.01 1.40 -0.17; Si 2.00 -2.34 -2.25; Si 0.01 2.66 -4.52; Si -2.02 -1.72 -4.54"}}, {"site_under_the_outermost_atoms_Å": 4.6, "the_guest_lies": "in the site", "formation_energy_eV": {"rev-vdW-DF2": 1.52, "RPBE": 1.54, "BEEF-vdW": 1.59, "r²SCAN+rVV10": 1.6, "range": "0.08 eV, 5% of their mean size", "signs": "agree"}, "in_rev-vdW-DF2": {"move_off_the_site_Å": 0.04, "height_over_the_clean_face's_outermost_atoms_Å": -4.54, "nearest_neighbours_Å": {"Si": [2.61, 2.61, 2.73, 2.75, 2.77, 3.13, 3.13, 3.15], "Ti": [2.65, 2.65, 2.84, 2.87, 2.89]}, "bader_charge_e": 1.43, "largest_move_of_a_film_atom_Å": 0.18, "it_and_its_neighbours_Å": "Mg 0.00 0.00 -4.54; Si 1.41 -2.10 -5.18; Si -0.76 1.80 -2.81; Ti 0.72 2.47 -5.17; Ti -1.42 -2.14 -5.20; Si -2.73 -0.02 -4.58; Si 1.34 -0.66 -2.24; Si 1.34 0.65 -6.87; Ti 2.84 -0.02 -4.56; Ti -1.45 -0.62 -2.14; Ti -1.42 0.65 -6.98; Si 2.01 1.71 -2.86; Si -2.02 2.32 -5.12; Si -0.01 -2.67 -2.86"}}], "run_times": ["rev-vdW-DF2 single points on a crystal at several volumes in VASP, 3 runs (2 to 6 atoms): 395 to 784 s each on 16 vCPUs (AMD EPYC).", "RPBE single points on a crystal at several volumes in VASP, 3 runs (2 to 6 atoms): 23 to 281 s each on 16 vCPUs (AMD EPYC).", "BEEF-vdW single points on a crystal at several volumes in VASP, 3 runs (2 to 6 atoms): 395 to 917 s each on 16 vCPUs (AMD EPYC).", "r²SCAN+rVV10 single points on a crystal at several volumes in VASP, 3 runs (2 to 6 atoms): 168 to 1,004 s each on 16 vCPUs (AMD EPYC).", "a search with the learned potential PET-MAD, 5 runs (60 atoms): 49 to 72 s each on 16 vCPUs (AMD EPYC).", "rev-vdW-DF2 relaxation of a slab in VASP, with the learned potential PET-MAD choosing the steps, 6 runs (60 atoms): 566 to 1,246 s each on 16 vCPUs (AMD EPYC, Intel Xeon).", "rev-vdW-DF2 single point on a slab in VASP, with Bader's charges by critic2, 5 runs (60 atoms): 569 to 1,794 s each on 16 vCPUs (AMD EPYC, Intel Xeon).", "RPBE, BEEF-vdW and r²SCAN+rVV10 single points on a slab in VASP, 5 runs (60 atoms): 2,307 to 8,104 s each on 16 vCPUs (AMD EPYC, Intel Xeon).", "rev-vdW-DF2 test for spin in VASP, 5 runs (60 atoms): 1,226 to 5,922 s each on 16 vCPUs (AMD EPYC, Intel Xeon)."]}